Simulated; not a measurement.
{"formula": "GeSiO4", "space_group": "I-4", "property": "shifts of the vibrations at Γ with pressure", "method": {"name": "harmonic modes at Γ, from force constants by perturbation theory in r²SCAN, in cells with 2% less and more volume, with the shape and atoms relaxed", "program": "The DFT code, with our own scripts for the modes and their slopes", "known_error": "In our tests on 14 insulators without moments, half of 62 measured slopes, all under 10 cm⁻¹ per GPa, were met within 0.4, and nine in ten within 1.1."}, "notes": ["A Grüneisen parameter is −d ln ν/d ln V, and a slope is that times the frequency over the bulk modulus, both at zero pressure and 0 K.", "In our tests, two codes' Grüneisen parameters differed by up to 0.15 for lines above 170 cm⁻¹, and mostly by up to 0.4 for those from 90 to 150, and none under 90 was compared. For a line near 90 cm⁻¹ that pressure softens fast, they were −5.9 and −4.4.", "Polar modes are taken at their transverse frequencies.", "The remaining notes are on the crystal's structure and ground state.", "The gap in r²SCAN is typically 20 to 30% too narrow, by our tests."], "values": {"highest_mode_slope_cm-1_per_GPa": -8.7, "highest_mode_gruneisen_parameter": -0.23, "least_gruneisen_parameter_of_modes_from_50_cm-1": -0.23, "modes": [{"frequency_cm-1": 154, "symmetry": "E", "allowed_in": "Raman and infrared", "gruneisen_parameter": 1.6, "slope_cm-1_per_GPa": 9.3, "kinetic_energy_and_motion": "O 96%"}, {"frequency_cm-1": 321, "symmetry": "B", "allowed_in": "Raman and infrared", "gruneisen_parameter": 0.07, "slope_cm-1_per_GPa": 0.8, "kinetic_energy_and_motion": "O 65%, Ge 34%"}, {"frequency_cm-1": 327, "symmetry": "A", "allowed_in": "Raman", "gruneisen_parameter": 0.19, "slope_cm-1_per_GPa": 2.3, "kinetic_energy_and_motion": "O 100%"}, {"frequency_cm-1": 368, "symmetry": "E", "allowed_in": "Raman and infrared", "gruneisen_parameter": 0.15, "slope_cm-1_per_GPa": 2.1, "kinetic_energy_and_motion": "O 48%, Ge 33%, Si 19%"}, {"frequency_cm-1": 396, "symmetry": "A", "allowed_in": "Raman", "gruneisen_parameter": 1.94, "slope_cm-1_per_GPa": 28.5, "kinetic_energy_and_motion": "O 100%"}, {"frequency_cm-1": 428, "symmetry": "B", "allowed_in": "Raman and infrared", "gruneisen_parameter": 0.48, "slope_cm-1_per_GPa": 7.6, "kinetic_energy_and_motion": "O 78%, Si 22%"}, {"frequency_cm-1": 634, "symmetry": "B", "allowed_in": "Raman and infrared", "gruneisen_parameter": 0.5, "slope_cm-1_per_GPa": 11.8, "kinetic_energy_and_motion": "O 42%, Si 38%, Ge 20%"}, {"frequency_cm-1": 664, "symmetry": "E", "allowed_in": "Raman and infrared", "gruneisen_parameter": 0.53, "slope_cm-1_per_GPa": 13.0, "kinetic_energy_and_motion": "O 43%, Si 39%, Ge 18%"}, {"frequency_cm-1": 975, "symmetry": "B", "allowed_in": "Raman and infrared", "gruneisen_parameter": -0.06, "slope_cm-1_per_GPa": -2.1, "kinetic_energy_and_motion": "O 75%, Si 23%; stretches Si–O"}, {"frequency_cm-1": 995, "symmetry": "E", "allowed_in": "Raman and infrared", "gruneisen_parameter": 0.0, "slope_cm-1_per_GPa": 0.0, "kinetic_energy_and_motion": "O 75%, Si 24%; stretches Si–O"}, {"frequency_cm-1": 1030, "symmetry": "A", "allowed_in": "Raman", "gruneisen_parameter": -0.23, "slope_cm-1_per_GPa": -8.7, "kinetic_energy_and_motion": "O 100%; stretches Si–O"}], "bulk_modulus_GPa": 27, "percent_change_of_axes_for_1_percent_of_volume": {"a": 0.45, "c": 0.1}}, "structure": {"cell": {"a": 4.96, "c": 7.441}, "sites": [["Ge", "2a", 0, 0, 0], ["Si", "2c", 0, 0.5, 0.25], ["O", "8g", 0.1294, 0.2606, 0.1294]], "relaxed_in": "r²SCAN", "starting_structure": "a calculated one from the Alexandria database"}, "ground_state": {"method": "r²SCAN", "program": "dft", "energy_above_hull_meV_per_atom": 50, "magnetic_order": "none"}, "notes_on_the_results": {"notes": ["A separate calculation of its harmonic spectrum, by frozen waves, found no imaginary mode at its own wavevectors."]}, "run_times": {"this_property": ["r²SCAN relaxation in a fixed cell, 5 runs (6 atoms, 432 k-points): from 10 s (1 step) to 33 s (5 steps) on 4 vCPUs (AMD EPYC), summing to 1.8 min.", "r²SCAN DFPT Γ-point phonons with their ground state, 3 runs (6 atoms, 5×5×5 k-mesh): 24 to 25 s each on 16 vCPUs (AMD EPYC), summing to 73 s.", "Together these used 27 vCPU-minutes."]}}